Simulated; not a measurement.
{"formula": "Ti4NiIr3", "space_group": "I4/mmm", "property": "surface energy and work function", "of": {"face": "(1 0 1)", "terminations": ["Ni, with Ti at 0.49 Å beneath it as cut", "Ti, with Ir at 0.49 Å, Ti at 1.01 Å, Ir at 1.49 Å, Ti at 1.98 Å and Ir at 2.49 Å beneath it as cut"]}, "method": {"name": "r²SCAN on a slab", "program": "dft", "known_error": "In our r²SCAN tests on four faces of Fe and Ni, work functions were 0.25 to 1.0 eV too low, and Fe's mean surface energy matched measurement; other magnets' are untested."}, "notes": ["The slab was started in the crystal's magnetic order, and no other was tried at the face.", "The surface stress is rough: in our test on one face of a metal, it went from 0.8 to 1.9 N/m with the mesh and the thickness.", "The moments are sizes, for each element's outermost atoms, however deep those lie. Each is within a sphere whose radius is about 0.4 of its atom's shortest bond, so a change in that bond at the face changes the value by that alone.", "The cut breaks 20.5 Ti–Ir (2.66 to 2.71 Å), 17.0 Ti–Ti (2.93 to 3.33 Å), 13.6 Ti–Ni (2.66 Å), 6.8 Ir–Ir (2.93 Å) and 6.8 Ni–Ir (2.93 Å) bonds per nm², for the two new faces together.", "The slab's two sides differ, so its energy and stress are their means, and any pair of numbers is in the order of the terminations.", "The slab is bare and stoichiometric. A learned potential (PET-OMat) chose its cut and starting positions, from which r²SCAN relaxed it, with its middle held. A reconstruction may have been missed, and no other thickness was tried.", "The values leave out spin–orbit coupling."], "caution": "The crystal's structure or ground state is in some doubt; see the notes after the results.", "structure": {"cell": {"a": 4.144, "c": 13.539}, "sites": [["Ti", "8g", 0, 0.5, 0.123], ["Ni", "2a", 0, 0, 0], ["Ir", "2b", 0, 0, 0.5], ["Ir", "4e", 0, 0, 0.2477]], "relaxed_in": "r²SCAN", "starting_structure": "a calculated one from the Alexandria database", "slab": {"atoms": 48, "thickness_A": 11.9, "surface_cell": {"a": 4.14, "b": 14.16, "gamma": 90.0}}}, "values": {"mean_surface_energy_J_per_m2": 2.15, "work_function_eV": [4.07, 3.45], "mean_tensile_surface_stress_averaged_over_directions_N_per_m": 3.6, "outer_atoms_move_out_from_slab_middle_A": [{"Ni": -0.44}, {"Ti": -0.01}], "moment_within_spheres_of_topmost_atoms_μB": [{"Ni": 0.01}, {"Ni": 0.32}], "their_moment_within_spheres_in_the_crystal_μB": [{"Ni": 0.36}, {"Ni": 0.36}]}, "ground_state": {"method": "r²SCAN", "program": "dft", "energy_above_hull_meV_per_atom": 47, "magnetic_order": "antiferromagnetic", "kind_of_order_is_decided_in_this_method": false}, "notes_on_the_results": {"notes": ["Another cut of this face gives 2.15 J/m².", "The remaining notes are on the crystal's structure and ground state.", "The magnetic order is undecided, since the lowest states are too close to rank with confidence. DFT often gives a metal weak moments that the real one lacks, so this one's may not be real."]}, "run_times": {"this_property": ["The learned potential PET-OMat, first guess at the structure, which DFT may not use (16 atoms): 9 s on 4 vCPUs (AMD EPYC).", "The learned potential PET-OMat, screening and relaxations of candidate slabs, 3 runs (at most 96 atoms): from 45 s (1 face) to 3.7 min (13 faces) on 16 vCPUs, summing to 6.2 min.", "r²SCAN relaxation in a fixed cell, 5 runs (spin-polarised, cell with vacuum): from 49 s (16 atoms, 81 k-points, 4 steps) to 11 min (96 atoms, 15 k-points, 8 steps) on 16 vCPUs, summing to 19 min.", "r²SCAN single point, 8 runs: from 21 s (16 atoms, 980 k-points) to 18 min (96 atoms, 28 k-points, spin-polarised, cell with vacuum) on 16 vCPUs, summing to 37 min.", "r²SCAN single point (16 atoms, 196 k-points, cell with vacuum): 2.1 min on 4 vCPUs (Intel Xeon).", "Together these used 17 vCPU-hours.", "These runs were for 4 cuts of its faces together."]}}